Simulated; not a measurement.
{"material": "amorphous Al₀.₇Si₀.₃O₀.₃₇N₀.₈₆ on 4H-SiC", "family": "amorphous insulators on GaN and silicon carbide", "design": {"channel": "4H-SiC", "host": "Al", "guest": "Si", "share": 0.3, "nitrogen": 0.7}, "what": "one periodic stack of amorphous Al₀.₇Si₀.₃O₀.₃₇N₀.₈₆ and 4H-SiC(0001), with two interfaces", "formula": "Al42C120H24N58O24Si138", "method": "Quenched from the melt with the learned potential PET-MAD, and partly relaxed in r²SCAN with the channel's inner planes held. The barriers use this stack's line-up, HSE06 edges for the channel, and dielectric-dependent PBE0 edges for the vibrating glass. The channel is two mirrored halves, whose backs are capped with hydrogen and face each other across a gap.", "check_against_measurements": {"summary": "Barriers for holes were compared with 18 photoemission values from three groups, mostly of simple oxides on GaN. A change of insulator within one group's values was 0.63 eV off, against 1.03 eV for predicting no change, but among the metal oxides alone it was hardly better than predicting no change. Barriers for electrons failed the same check (1.6 eV off, no better than no change), and oxynitrides, the interface's own dipole and the other properties are unchecked.", "properties": {"barrier for holes": {"bar": "missed, with an error in a change of 0.63 eV, where 0.5 was allowed and predicting no change gives 1.03", "least_change_taken_as_resolved": "0.65 eV"}}, "failed": {"barrier for electrons": "an error in a change of 1.63 eV, against a bar of 0.50 and 1.60 for predicting no change"}}, "known_limit": "Against 12 measured cases on GaN and SiC, ten of this method's conduction edges were within about 0.8 eV, as often high as low. MgO's was about 3 eV too low, and that of an oxide of Al and Ti 1.5 eV too high. So a change in the barrier for electrons between insulators was no better than predicting none.", "caveats": ["By our own rule, a cell is partly crystallised if its cations' strongest Bragg peak is over half a perfect crystal's. Glassy ones have 0.15 to 0.4 of it, and some lie between.", "The hybrid's gaps of these glasses can miss those of real films by about 2 eV either way. Silica's is 9.9 eV against a measured 8.9 (Afanas'ev and Stesmans, 2000), and MgO's barriers on GaN are 2.3 eV for holes and 0.1 for electrons, against a measured 1.2 and 2.8 (Supardan and colleagues, 2019)."], "quench_ps": 13.8, "partly_crystallised": false, "strongest_bragg_peak_of_the_cations": 0.354, "barriers_ev": {"electrons": 0.439, "holes": 1.232}, "r2scan_gap_at_one_k_point_ev": 1.37, "largest_force_left_ev_angstrom": 0.062, "structure_from_learned_potential": {"lattice_angstrom": [[9.228, 5.328, 0.0], [-9.228, 5.328, 0.0], [0.0, 0.0, 45.312]], "sites_fractional": [["Si", 0.9961, 0.5039, 0.605], ["Si", 0.1626, 0.8379, 0.6054], ["Si", 0.9988, 0.0102, 0.6083], ["Si", 0.1702, 0.3456, 0.6072], ["Si", 0.3309, 0.6768, 0.6044], ["Si", 0.3364, 0.1735, 0.6044], ["Si", 0.499, 0.5081, 0.6025], ["Si", 0.6631, 0.8443, 0.6063], ["Si", 0.4964, 0.0083, 0.603], ["Si", 0.6658, 0.3392, 0.6024], ["Si", 0.8318, 0.672, 0.6042], ["Si", 0.8326, 0.1779, 0.6059], ["C", 0.1618, 0.6711, 0.5909], ["C", 0.3286, 0.0044, 0.5905], ["C", 0.1668, 0.1734, 0.594], ["C", 0.3324, 0.5078, 0.591], ["C", 0.4982, 0.8412, 0.5902], ["C", 0.4988, 0.3396, 0.5898], ["C", 0.6654, 0.676, 0.5912], ["C", 0.8346, 0.0087, 0.5932], ["C", 0.6654, 0.1721, 0.59], ["C", 0.8319, 0.5042, 0.5896], ["C", 0.9989, 0.8432, 0.5922], ["C", 0.0018, 0.3394, 0.5915], ["Si", 0.1655, 0.6672, 0.5494], ["Si", 0.3322, 0.0001, 0.5489], ["Si", 0.1657, 0.1671, 0.5501], ["Si", 0.3326, 0.5012, 0.5492], ["Si", 0.4998, 0.8345, 0.549], ["Si", 0.5, 0.3342, 0.5485], ["Si", 0.6664, 0.6686, 0.5493], ["Si", 0.8341, 0.0013, 0.5501], ["Si", 0.667, 0.1674, 0.5487], ["Si", 0.8333, 0.5003, 0.5487], ["Si", 0.9999, 0.8358, 0.5498], ["Si", 0.0006, 0.3345, 0.5497], ["C", 0.1667, 0.5, 0.5355], ["C", 0.3333, 0.8333, 0.5355], ["C", 0.1667, 1.0, 0.5355], ["C", 0.3333, 0.3333, 0.5355], ["C", 0.5, 0.6667, 0.5355], ["C", 0.5, 0.1667, 0.5355], ["C", 0.6667, 0.5, 0.5355], ["C", 0.8333, 0.8333, 0.5355], ["C", 0.6667, 1.0, 0.5355], ["C", 0.8333, 0.3333, 0.5355], ["C", 0.0, 0.6667, 0.5355], ["C", 0.0, 0.1667, 0.5355], ["Si", 0.1667, 0.5, 0.4937], ["Si", 0.3333, 0.8333, 0.4937], ["Si", 0.1667, 1.0, 0.4937], ["Si", 0.3333, 0.3333, 0.4937], ["Si", 0.5, 0.6667, 0.4937], ["Si", 0.5, 0.1667, 0.4937], ["Si", 0.6667, 0.5, 0.4937], ["Si", 0.8333, 0.8333, 0.4937], ["Si", 0.6667, 1.0, 0.4937], ["Si", 0.8333, 0.3333, 0.4937], ["Si", 0.0, 0.6667, 0.4937], ["Si", 0.0, 0.1667, 0.4937], ["C", 0.1667, 0.6667, 0.4797], ["C", 0.3333, 0.0, 0.4797], ["C", 0.1667, 0.1667, 0.4797], ["C", 0.3333, 0.5, 0.4797], ["C", 0.5, 0.8333, 0.4797], ["C", 0.5, 0.3333, 0.4797], ["C", 0.6667, 0.6667, 0.4797], ["C", 0.8333, 0.0, 0.4797], ["C", 0.6667, 0.1667, 0.4797], ["C", 0.8333, 0.5, 0.4797], ["C", 0.0, 0.8333, 0.4797], ["C", 0.0, 0.3333, 0.4797], ["Si", 0.1667, 0.6667, 0.4381], ["Si", 0.3333, 0.0, 0.4381], ["Si", 0.1667, 0.1667, 0.4381], ["Si", 0.3333, 0.5, 0.4381], ["Si", 0.5, 0.8333, 0.4381], ["Si", 0.5, 0.3333, 0.4381], ["Si", 0.6667, 0.6667, 0.4381], ["Si", 0.8333, 0.0, 0.4381], ["Si", 0.6667, 0.1667, 0.4381], ["Si", 0.8333, 0.5, 0.4381], ["Si", 0.0, 0.8333, 0.4381], ["Si", 0.0, 0.3333, 0.4381], ["C", 1.0, 0.5, 0.4243], ["C", 0.1667, 0.8333, 0.4243], ["C", 0.0, 0.0, 0.4243], ["C", 0.1667, 0.3333, 0.4243], ["C", 0.3333, 0.6667, 0.4243], ["C", 0.3333, 0.1667, 0.4243], ["C", 0.5, 0.5, 0.4243], ["C", 0.6667, 0.8333, 0.4243], ["C", 0.5, 1.0, 0.4243], ["C", 0.6667, 0.3333, 0.4243], ["C", 0.8333, 0.6667, 0.4243], ["C", 0.8333, 0.1667, 0.4243], ["Si", 1.0, 0.5, 0.3825], ["Si", 0.1667, 0.8333, 0.3825], ["Si", 0.0, 0.0, 0.3825], ["Si", 0.1667, 0.3333, 0.3825], ["Si", 0.3333, 0.6667, 0.3825], ["Si", 0.3333, 0.1667, 0.3825], ["Si", 0.5, 0.5, 0.3825], ["Si", 0.6667, 0.8333, 0.3825], ["Si", 0.5, 1.0, 0.3825], ["Si", 0.6667, 0.3333, 0.3825], ["Si", 0.8333, 0.6667, 0.3825], ["Si", 0.8333, 0.1667, 0.3825], ["C", 0.1667, 0.6667, 0.3686], ["C", 0.3333, 0.0, 0.3686], ["C", 0.1667, 0.1667, 0.3686], ["C", 0.3333, 0.5, 0.3686], ["C", 0.5, 0.8333, 0.3686], ["C", 0.5, 0.3333, 0.3686], ["C", 0.6667, 0.6667, 0.3686], ["C", 0.8333, 0.0, 0.3686], ["C", 0.6667, 0.1667, 0.3686], ["C", 0.8333, 0.5, 0.3686], ["C", 0.0, 0.8333, 0.3686], ["C", 0.0, 0.3333, 0.3686], ["H", 0.1667, 0.6667, 0.345], ["H", 0.3333, 0.0, 0.345], ["H", 0.1667, 0.1667, 0.345], ["H", 0.3333, 0.5, 0.345], ["H", 0.5, 0.8333, 0.345], ["H", 0.5, 0.3333, 0.345], ["H", 0.6667, 0.6667, 0.345], ["H", 0.8333, 0.0, 0.345], ["H", 0.6667, 0.1667, 0.345], ["H", 0.8333, 0.5, 0.345], ["H", 0.0, 0.8333, 0.345], ["H", 0.0, 0.3333, 0.345], ["Si", 0.0045, 0.5018, 0.9998], ["Si", 0.1665, 0.8262, 0.9967], ["Si", 0.0059, 0.0036, 0.9983], ["Si", 0.1715, 0.3333, 0.0002], ["Si", 0.3396, 0.6626, 0.9976], ["Si", 0.3308, 0.1566, 0.0008], ["Si", 0.5011, 0.4947, 0.9985], ["Si", 0.6726, 0.8343, 0.9972], ["Si", 0.5011, 0.9924, 0.0], ["Si", 0.6701, 0.3314, 0.0016], ["Si", 0.8317, 0.6666, 0.9983], ["Si", 0.8383, 0.1702, 0.9997], ["C", 0.1717, 0.6654, 0.0128], ["C", 0.3328, 0.9923, 0.0136], ["C", 0.1689, 0.1651, 0.014], ["C", 0.3375, 0.4979, 0.0139], ["C", 0.5047, 0.8296, 0.0132], ["C", 0.5002, 0.3279, 0.0132], ["C", 0.6665, 0.6647, 0.0127], ["C", 0.8383, 0.0016, 0.0123], ["C", 0.6681, 0.164, 0.014], ["C", 0.8359, 0.5008, 0.0139], ["C", 0.0022, 0.8338, 0.0119], ["C", 0.0042, 0.3352, 0.0138], ["Si", 0.1679, 0.6668, 0.0548], ["Si", 0.3325, 0.9977, 0.0553], ["Si", 0.1667, 0.166, 0.0556], ["Si", 0.3344, 0.5003, 0.0552], ["Si", 0.5008, 0.8322, 0.0549], ["Si", 0.4999, 0.3326, 0.0554], ["Si", 0.6664, 0.6666, 0.0547], ["Si", 0.8341, 0.9999, 0.0548], ["Si", 0.6668, 0.166, 0.0556], ["Si", 0.8341, 0.5007, 0.0555], ["Si", 0.0006, 0.8337, 0.0545], ["Si", 0.0009, 0.3342, 0.0554], ["C", 0.1667, 0.5, 0.0693], ["C", 0.3333, 0.8333, 0.0693], ["C", 0.1667, 1.0, 0.0693], ["C", 0.3333, 0.3333, 0.0693], ["C", 0.5, 0.6667, 0.0693], ["C", 0.5, 0.1667, 0.0693], ["C", 0.6667, 0.5, 0.0693], ["C", 0.8333, 0.8333, 0.0693], ["C", 0.6667, 1.0, 0.0693], ["C", 0.8333, 0.3333, 0.0693], ["C", 0.0, 0.6667, 0.0693], ["C", 0.0, 0.1667, 0.0693], ["Si", 0.1667, 0.5, 0.1111], ["Si", 0.3333, 0.8333, 0.1111], ["Si", 0.1667, 1.0, 0.1111], ["Si", 0.3333, 0.3333, 0.1111], ["Si", 0.5, 0.6667, 0.1111], ["Si", 0.5, 0.1667, 0.1111], ["Si", 0.6667, 0.5, 0.1111], ["Si", 0.8333, 0.8333, 0.1111], ["Si", 0.6667, 1.0, 0.1111], ["Si", 0.8333, 0.3333, 0.1111], ["Si", 0.0, 0.6667, 0.1111], ["Si", 0.0, 0.1667, 0.1111], ["C", 0.1667, 0.6667, 0.1251], ["C", 0.3333, 0.0, 0.1251], ["C", 0.1667, 0.1667, 0.1251], ["C", 0.3333, 0.5, 0.1251], ["C", 0.5, 0.8333, 0.1251], ["C", 0.5, 0.3333, 0.1251], ["C", 0.6667, 0.6667, 0.1251], ["C", 0.8333, 0.0, 0.1251], ["C", 0.6667, 0.1667, 0.1251], ["C", 0.8333, 0.5, 0.1251], ["C", 0.0, 0.8333, 0.1251], ["C", 0.0, 0.3333, 0.1251], ["Si", 0.1667, 0.6667, 0.1667], ["Si", 0.3333, 0.0, 0.1667], ["Si", 0.1667, 0.1667, 0.1667], ["Si", 0.3333, 0.5, 0.1667], ["Si", 0.5, 0.8333, 0.1667], ["Si", 0.5, 0.3333, 0.1667], ["Si", 0.6667, 0.6667, 0.1667], ["Si", 0.8333, 0.0, 0.1667], ["Si", 0.6667, 0.1667, 0.1667], ["Si", 0.8333, 0.5, 0.1667], ["Si", 0.0, 0.8333, 0.1667], ["Si", 0.0, 0.3333, 0.1667], ["C", 1.0, 0.5, 0.1805], ["C", 0.1667, 0.8333, 0.1805], ["C", 0.0, 0.0, 0.1805], ["C", 0.1667, 0.3333, 0.1805], ["C", 0.3333, 0.6667, 0.1805], ["C", 0.3333, 0.1667, 0.1805], ["C", 0.5, 0.5, 0.1805], ["C", 0.6667, 0.8333, 0.1805], ["C", 0.5, 1.0, 0.1805], ["C", 0.6667, 0.3333, 0.1805], ["C", 0.8333, 0.6667, 0.1805], ["C", 0.8333, 0.1667, 0.1805], ["Si", 1.0, 0.5, 0.2223], ["Si", 0.1667, 0.8333, 0.2223], ["Si", 0.0, 0.0, 0.2223], ["Si", 0.1667, 0.3333, 0.2223], ["Si", 0.3333, 0.6667, 0.2223], ["Si", 0.3333, 0.1667, 0.2223], ["Si", 0.5, 0.5, 0.2223], ["Si", 0.6667, 0.8333, 0.2223], ["Si", 0.5, 1.0, 0.2223], ["Si", 0.6667, 0.3333, 0.2223], ["Si", 0.8333, 0.6667, 0.2223], ["Si", 0.8333, 0.1667, 0.2223], ["C", 0.1667, 0.6667, 0.2362], ["C", 0.3333, 0.0, 0.2362], ["C", 0.1667, 0.1667, 0.2362], ["C", 0.3333, 0.5, 0.2362], ["C", 0.5, 0.8333, 0.2362], ["C", 0.5, 0.3333, 0.2362], ["C", 0.6667, 0.6667, 0.2362], ["C", 0.8333, 0.0, 0.2362], ["C", 0.6667, 0.1667, 0.2362], ["C", 0.8333, 0.5, 0.2362], ["C", 0.0, 0.8333, 0.2362], ["C", 0.0, 0.3333, 0.2362], ["H", 0.1667, 0.6667, 0.2598], ["H", 0.3333, 0.0, 0.2598], ["H", 0.1667, 0.1667, 0.2598], ["H", 0.3333, 0.5, 0.2598], ["H", 0.5, 0.8333, 0.2598], ["H", 0.5, 0.3333, 0.2598], ["H", 0.6667, 0.6667, 0.2598], ["H", 0.8333, 0.0, 0.2598], ["H", 0.6667, 0.1667, 0.2598], ["H", 0.8333, 0.5, 0.2598], ["H", 0.0, 0.8333, 0.2598], ["H", 0.0, 0.3333, 0.2598], ["O", 0.6611, 0.1404, 0.8657], ["Al", 0.5566, 0.045, 0.7103], ["N", 0.2818, 0.0338, 0.8096], ["N", 0.65, 0.8723, 0.6434], ["Al", 0.5609, 0.3638, 0.9385], ["O", 0.0878, 0.8212, 0.7553], ["Al", 0.6593, 0.6542, 0.9406], ["Al", 0.1502, 0.9004, 0.8357], ["Al", 0.9816, 0.6661, 0.6627], ["N", 0.982, 0.4965, 0.6434], ["N", 0.4222, 0.7347, 0.744], ["O", 0.7, 0.833, 0.8135], ["N", 0.8302, 0.6598, 0.6406], ["N", 0.4504, 0.8654, 0.6905], ["Al", 0.8764, 0.264, 0.715], ["Si", 0.4964, 0.5117, 0.8169], ["Al", 0.2268, 0.3997, 0.7167], ["N", 0.1588, 0.3138, 0.8622], ["N", 0.4915, 0.9781, 0.9623], ["Al", 0.3348, 0.1603, 0.8921], ["Si", 0.4011, 0.2075, 0.8205], ["N", 0.6712, 0.5733, 0.8026], ["N", 0.5304, 0.838, 0.8597], ["O", 0.2603, 0.4311, 0.7546], ["Al", 0.3746, 0.4355, 0.6685], ["Si", 0.8448, 0.3381, 0.948], ["Al", 0.0457, 0.6767, 0.78], ["Al", 0.6526, 0.1591, 0.9048], ["Al", 0.3154, 0.6052, 0.7731], ["N", 0.0385, 0.7037, 0.8235], ["N", 0.3286, 0.8035, 0.9126], ["Al", 0.979, 0.4296, 0.7718], ["Al", 0.2578, 0.8569, 0.6768], ["O", 0.4356, 0.6144, 0.8024], ["Al", 0.8295, 0.5623, 0.8234], ["Al", 0.6401, 0.2615, 0.8448], ["N", 0.8274, 0.6632, 0.9601], ["N", 0.6305, 0.3602, 0.7464], ["N", 0.316, 0.1273, 0.9625], ["N", 0.502, 0.1834, 0.6951], ["Si", 0.4667, 0.7223, 0.7087], ["N", 0.796, 0.3582, 0.6942], ["N", 0.909, 0.7258, 0.6971], ["Al", 0.1693, 0.8347, 0.907], ["N", 0.844, 0.1896, 0.962], ["N", 0.7977, 0.8649, 0.8725], ["Al", 0.5243, 0.7936, 0.8217], ["N", 0.9978, 0.6585, 0.9095], ["N", 0.3359, 0.6983, 0.6415], ["O", 0.9842, 0.1316, 0.9067], ["Si", 0.1046, 0.2306, 0.6723], ["Si", 0.7147, 0.5122, 0.7689], ["Al", 0.0495, 0.9681, 0.7583], ["Al", 0.0556, 0.7122, 0.7205], ["O", 0.6824, 0.3331, 0.9639], ["O", 0.2463, 0.8891, 0.8668], ["Si", 0.9778, 0.6646, 0.9474], ["N", 0.3461, 0.5601, 0.6929], ["Si", 0.5001, 0.1724, 0.6563], ["Al", 0.7516, 0.7774, 0.781], ["N", 0.1514, 0.0007, 0.9084], ["Si", 0.1089, 0.5831, 0.8279], ["N", 0.1935, 0.3651, 0.6451], ["Al", 0.2269, 0.2819, 0.7791], ["N", 0.492, 0.5479, 0.8553], ["N", 0.6207, 0.4957, 0.6943], ["N", 0.5354, 0.0487, 0.7513], ["N", 0.7473, 0.0661, 0.7041], ["O", 0.0281, 0.5639, 0.743], ["O", 0.846, 0.2664, 0.7546], ["Al", 0.5734, 0.4432, 0.8725], ["N", 0.0501, 0.3221, 0.6968], ["Si", 0.5299, 0.8905, 0.7626], ["N", 0.9887, 0.0471, 0.659], ["N", 0.13, 0.6725, 0.6873], ["O", 0.0719, 0.2627, 0.7965], ["N", 0.1473, 0.7992, 0.9585], ["Al", 0.2982, 0.141, 0.7139], ["N", 0.4832, 0.1655, 0.9166], ["N", 0.8263, 0.1939, 0.6436], ["N", 0.6531, 0.5027, 0.9093], ["O", 0.0234, 0.0329, 0.9606], ["Al", 0.2026, 0.6277, 0.934], ["O", 0.2167, 0.1447, 0.7523], ["O", 0.0475, 0.9776, 0.8486], ["Al", 0.5096, 0.8308, 0.9362], ["N", 0.1513, 0.5803, 0.7911], ["Si", 0.1361, 0.2941, 0.8996], ["N", 0.7456, 0.4567, 0.8561], ["Al", 0.6665, 0.2358, 0.7682], ["O", 0.1838, 0.3312, 0.9645], ["Al", 0.3585, 0.8116, 0.8731], ["Al", 0.8253, 0.5016, 0.8959], ["Al", 0.6061, 0.7291, 0.8781], ["Al", 0.292, 0.5037, 0.8693], ["Si", 0.4873, 0.8539, 0.6538], ["Al", 0.9862, 0.978, 0.8864], ["Al", 0.7157, 0.0028, 0.8709], ["O", 0.5073, 0.5007, 0.6397], ["Si", 0.4048, 0.0482, 0.9457], ["Al", 0.8041, 0.0287, 0.9399], ["N", 0.6837, 0.8419, 0.9588], ["N", 0.6549, 0.7747, 0.7057], ["Si", 0.6439, 0.3584, 0.7089], ["O", 0.1476, 0.833, 0.6418], ["N", 0.9891, 0.5046, 0.9603], ["O", 0.6997, 0.9116, 0.7588], ["N", 0.9439, 0.9785, 0.7261], ["Al", 0.0115, 0.9295, 0.6924], ["O", 0.2471, 0.6342, 0.8516], ["O", 0.5387, 0.6857, 0.9142], ["Al", 0.8745, 0.9381, 0.8318], ["O", 0.8632, 0.097, 0.8409], ["Si", 0.1763, 0.1153, 0.9399], ["O", 0.3657, 0.1833, 0.6407], ["N", 0.5039, 0.483, 0.9598], ["N", 0.3816, 0.3405, 0.8045], ["N", 0.4537, 0.867, 0.796], ["N", 0.2731, 0.2703, 0.9164], ["O", 0.9368, 0.9095, 0.7912], ["Al", 0.021, 0.2672, 0.8338], ["Al", 0.6693, 0.5157, 0.6555], ["N", 0.2662, 0.2723, 0.693], ["O", 0.9857, 0.4168, 0.8345], ["Si", 0.7713, 0.9391, 0.7242], ["Si", 0.8279, 0.3443, 0.6576], ["N", 0.216, 0.4805, 0.9096], ["N", 0.3474, 0.6479, 0.9599], ["N", 0.5718, 0.2097, 0.806], ["N", 0.4502, 0.2453, 0.8577], ["Si", 0.7346, 0.6659, 0.7116], ["Al", 0.4305, 0.0209, 0.7934], ["Al", 0.3307, 0.4691, 0.9431], ["N", 0.6688, 0.9987, 0.9117], ["Al", 0.7968, 0.0312, 0.664], ["N", 0.8102, 0.3364, 0.9124], ["N", 0.483, 0.0124, 0.6419], ["N", 0.6597, 0.3325, 0.6421], ["Al", 0.1815, 0.5516, 0.6682], ["N", 0.8536, 0.4975, 0.7862], ["N", 0.1973, 0.961, 0.6988], ["N", 0.7457, 0.661, 0.7493]]}, "structure_after_r2scan": {"lattice_angstrom": [[9.228, 5.328, 0.0], [-9.228, 5.328, 0.0], [0.0, 0.0, 45.312]], "sites_fractional": [["Si", 0.9952, 0.5008, 0.6052], ["Si", 0.1622, 0.8347, 0.6061], ["Si", 0.9981, 0.0066, 0.6078], ["Si", 0.1693, 0.3427, 0.6076], ["Si", 0.3306, 0.6737, 0.6047], ["Si", 0.3356, 0.171, 0.6046], ["Si", 0.4981, 0.5051, 0.603], ["Si", 0.6621, 0.8413, 0.6068], ["Si", 0.4959, 0.0057, 0.6034], ["Si", 0.6649, 0.3365, 0.6027], ["Si", 0.8308, 0.6692, 0.6048], ["Si", 0.832, 0.1752, 0.6062], ["C", 0.1615, 0.6687, 0.5912], ["C", 0.3278, 0.0018, 0.5909], ["C", 0.1665, 0.1715, 0.5942], ["C", 0.3319, 0.5051, 0.5913], ["C", 0.4978, 0.8389, 0.5904], ["C", 0.4984, 0.3375, 0.5901], ["C", 0.6646, 0.6735, 0.5916], ["C", 0.8334, 0.006, 0.5933], ["C", 0.665, 0.1699, 0.5903], ["C", 0.8314, 0.5021, 0.5899], ["C", 0.9984, 0.8402, 0.5926], ["C", 0.0011, 0.3368, 0.5917], ["Si", 0.1654, 0.6667, 0.5495], ["Si", 0.3318, 0.9995, 0.5492], ["Si", 0.1658, 0.1668, 0.5501], ["Si", 0.3325, 0.5008, 0.5494], ["Si", 0.4997, 0.834, 0.5491], ["Si", 0.5, 0.3339, 0.5486], ["Si", 0.6662, 0.6682, 0.5496], ["Si", 0.8339, 0.0008, 0.5501], ["Si", 0.6668, 0.1671, 0.5489], ["Si", 0.8331, 0.4999, 0.5489], ["Si", 0.9998, 0.8352, 0.5499], ["Si", 0.0005, 0.3341, 0.5498], ["C", 0.1667, 0.5, 0.5355], ["C", 0.3333, 0.8333, 0.5355], ["C", 0.1667, 1.0, 0.5355], ["C", 0.3333, 0.3333, 0.5355], ["C", 0.5, 0.6667, 0.5355], ["C", 0.5, 0.1667, 0.5355], ["C", 0.6667, 0.5, 0.5355], ["C", 0.8333, 0.8333, 0.5355], ["C", 0.6667, 1.0, 0.5355], ["C", 0.8333, 0.3333, 0.5355], ["C", 0.0, 0.6667, 0.5355], ["C", 0.0, 0.1667, 0.5355], ["Si", 0.1667, 0.5, 0.4937], ["Si", 0.3333, 0.8333, 0.4937], ["Si", 0.1667, 1.0, 0.4937], ["Si", 0.3333, 0.3333, 0.4937], ["Si", 0.5, 0.6667, 0.4937], ["Si", 0.5, 0.1667, 0.4937], ["Si", 0.6667, 0.5, 0.4937], ["Si", 0.8333, 0.8333, 0.4937], ["Si", 0.6667, 1.0, 0.4937], ["Si", 0.8333, 0.3333, 0.4937], ["Si", 0.0, 0.6667, 0.4937], ["Si", 0.0, 0.1667, 0.4937], ["C", 0.1667, 0.6667, 0.4797], ["C", 0.3333, 0.0, 0.4797], ["C", 0.1667, 0.1667, 0.4797], ["C", 0.3333, 0.5, 0.4797], ["C", 0.5, 0.8333, 0.4797], ["C", 0.5, 0.3333, 0.4797], ["C", 0.6667, 0.6667, 0.4797], ["C", 0.8333, 0.0, 0.4797], ["C", 0.6667, 0.1667, 0.4797], ["C", 0.8333, 0.5, 0.4797], ["C", 0.0, 0.8333, 0.4797], ["C", 0.0, 0.3333, 0.4797], ["Si", 0.1667, 0.6667, 0.4381], ["Si", 0.3333, 0.0, 0.4381], ["Si", 0.1667, 0.1667, 0.4381], ["Si", 0.3333, 0.5, 0.4381], ["Si", 0.5, 0.8333, 0.4381], ["Si", 0.5, 0.3333, 0.4381], ["Si", 0.6667, 0.6667, 0.4381], ["Si", 0.8333, 0.0, 0.4381], ["Si", 0.6667, 0.1667, 0.4381], ["Si", 0.8333, 0.5, 0.4381], ["Si", 0.0, 0.8333, 0.4381], ["Si", 0.0, 0.3333, 0.4381], ["C", 1.0, 0.5, 0.4243], ["C", 0.1667, 0.8333, 0.4243], ["C", 0.0, 0.0, 0.4243], ["C", 0.1667, 0.3333, 0.4243], ["C", 0.3333, 0.6667, 0.4243], ["C", 0.3333, 0.1667, 0.4243], ["C", 0.5, 0.5, 0.4243], ["C", 0.6667, 0.8333, 0.4243], ["C", 0.5, 1.0, 0.4243], ["C", 0.6667, 0.3333, 0.4243], ["C", 0.8333, 0.6667, 0.4243], ["C", 0.8333, 0.1667, 0.4243], ["Si", 1.0, 0.5, 0.3825], ["Si", 0.1667, 0.8333, 0.3825], ["Si", 0.0, 0.0, 0.3825], ["Si", 0.1667, 0.3333, 0.3825], ["Si", 0.3333, 0.6667, 0.3825], ["Si", 0.3333, 0.1667, 0.3825], ["Si", 0.5, 0.5, 0.3825], ["Si", 0.6667, 0.8333, 0.3825], ["Si", 0.5, 1.0, 0.3825], ["Si", 0.6667, 0.3333, 0.3825], ["Si", 0.8333, 0.6667, 0.3825], ["Si", 0.8333, 0.1667, 0.3825], ["C", 0.1667, 0.6667, 0.3686], ["C", 0.3333, 0.0, 0.3686], ["C", 0.1667, 0.1667, 0.3686], ["C", 0.3333, 0.5, 0.3686], ["C", 0.5, 0.8333, 0.3686], ["C", 0.5, 0.3333, 0.3686], ["C", 0.6667, 0.6667, 0.3686], ["C", 0.8333, 0.0, 0.3686], ["C", 0.6667, 0.1667, 0.3686], ["C", 0.8333, 0.5, 0.3686], ["C", 0.0, 0.8333, 0.3686], ["C", 0.0, 0.3333, 0.3686], ["H", 0.1667, 0.6667, 0.345], ["H", 0.3333, 0.0, 0.345], ["H", 0.1667, 0.1667, 0.345], ["H", 0.3333, 0.5, 0.345], ["H", 0.5, 0.8333, 0.345], ["H", 0.5, 0.3333, 0.345], ["H", 0.6667, 0.6667, 0.345], ["H", 0.8333, 0.0, 0.345], ["H", 0.6667, 0.1667, 0.345], ["H", 0.8333, 0.5, 0.345], ["H", 0.0, 0.8333, 0.345], ["H", 0.0, 0.3333, 0.345], ["Si", 0.002, 0.4981, 0.0003], ["Si", 0.1646, 0.8217, 0.9978], ["Si", 0.0045, 0.0024, 0.9987], ["Si", 0.1705, 0.3321, 0.0005], ["Si", 0.3406, 0.6624, 0.9985], ["Si", 0.3283, 0.1491, 0.9994], ["Si", 0.4991, 0.4905, 0.9988], ["Si", 0.6733, 0.8323, 0.9981], ["Si", 0.5002, 0.9908, 0.9998], ["Si", 0.6682, 0.3285, 0.0018], ["Si", 0.8303, 0.6638, 0.9989], ["Si", 0.8366, 0.1678, 0.0003], ["C", 0.1706, 0.6618, 0.0133], ["C", 0.332, 0.9889, 0.0138], ["C", 0.1692, 0.1635, 0.0135], ["C", 0.337, 0.4966, 0.0141], ["C", 0.5053, 0.8289, 0.0136], ["C", 0.4976, 0.3233, 0.0128], ["C", 0.6652, 0.6617, 0.013], ["C", 0.8379, 1.0, 0.0128], ["C", 0.6669, 0.1621, 0.0142], ["C", 0.8343, 0.4984, 0.0141], ["C", 0.0011, 0.8323, 0.0119], ["C", 0.0032, 0.3327, 0.0141], ["Si", 0.1678, 0.666, 0.055], ["Si", 0.3326, 0.9974, 0.0552], ["Si", 0.167, 0.1658, 0.0553], ["Si", 0.3344, 0.5001, 0.0553], ["Si", 0.5009, 0.8321, 0.055], ["Si", 0.499, 0.3312, 0.0552], ["Si", 0.6659, 0.6658, 0.0549], ["Si", 0.8342, 0.9999, 0.055], ["Si", 0.6664, 0.1655, 0.0556], ["Si", 0.8336, 0.5001, 0.0556], ["Si", 0.0004, 0.8337, 0.0546], ["Si", 0.0008, 0.3338, 0.0556], ["C", 0.1667, 0.5, 0.0693], ["C", 0.3333, 0.8333, 0.0693], ["C", 0.1667, 1.0, 0.0693], ["C", 0.3333, 0.3333, 0.0693], ["C", 0.5, 0.6667, 0.0693], ["C", 0.5, 0.1667, 0.0693], ["C", 0.6667, 0.5, 0.0693], ["C", 0.8333, 0.8333, 0.0693], ["C", 0.6667, 1.0, 0.0693], ["C", 0.8333, 0.3333, 0.0693], ["C", 0.0, 0.6667, 0.0693], ["C", 0.0, 0.1667, 0.0693], ["Si", 0.1667, 0.5, 0.1111], ["Si", 0.3333, 0.8333, 0.1111], ["Si", 0.1667, 1.0, 0.1111], ["Si", 0.3333, 0.3333, 0.1111], ["Si", 0.5, 0.6667, 0.1111], ["Si", 0.5, 0.1667, 0.1111], ["Si", 0.6667, 0.5, 0.1111], ["Si", 0.8333, 0.8333, 0.1111], ["Si", 0.6667, 1.0, 0.1111], ["Si", 0.8333, 0.3333, 0.1111], ["Si", 0.0, 0.6667, 0.1111], ["Si", 0.0, 0.1667, 0.1111], ["C", 0.1667, 0.6667, 0.1251], ["C", 0.3333, 0.0, 0.1251], ["C", 0.1667, 0.1667, 0.1251], ["C", 0.3333, 0.5, 0.1251], ["C", 0.5, 0.8333, 0.1251], ["C", 0.5, 0.3333, 0.1251], ["C", 0.6667, 0.6667, 0.1251], ["C", 0.8333, 0.0, 0.1251], ["C", 0.6667, 0.1667, 0.1251], ["C", 0.8333, 0.5, 0.1251], ["C", 0.0, 0.8333, 0.1251], ["C", 0.0, 0.3333, 0.1251], ["Si", 0.1667, 0.6667, 0.1667], ["Si", 0.3333, 0.0, 0.1667], ["Si", 0.1667, 0.1667, 0.1667], ["Si", 0.3333, 0.5, 0.1667], ["Si", 0.5, 0.8333, 0.1667], ["Si", 0.5, 0.3333, 0.1667], ["Si", 0.6667, 0.6667, 0.1667], ["Si", 0.8333, 0.0, 0.1667], ["Si", 0.6667, 0.1667, 0.1667], ["Si", 0.8333, 0.5, 0.1667], ["Si", 0.0, 0.8333, 0.1667], ["Si", 0.0, 0.3333, 0.1667], ["C", 1.0, 0.5, 0.1805], ["C", 0.1667, 0.8333, 0.1805], ["C", 0.0, 0.0, 0.1805], ["C", 0.1667, 0.3333, 0.1805], ["C", 0.3333, 0.6667, 0.1805], ["C", 0.3333, 0.1667, 0.1805], ["C", 0.5, 0.5, 0.1805], ["C", 0.6667, 0.8333, 0.1805], ["C", 0.5, 1.0, 0.1805], ["C", 0.6667, 0.3333, 0.1805], ["C", 0.8333, 0.6667, 0.1805], ["C", 0.8333, 0.1667, 0.1805], ["Si", 1.0, 0.5, 0.2223], ["Si", 0.1667, 0.8333, 0.2223], ["Si", 0.0, 0.0, 0.2223], ["Si", 0.1667, 0.3333, 0.2223], ["Si", 0.3333, 0.6667, 0.2223], ["Si", 0.3333, 0.1667, 0.2223], ["Si", 0.5, 0.5, 0.2223], ["Si", 0.6667, 0.8333, 0.2223], ["Si", 0.5, 1.0, 0.2223], ["Si", 0.6667, 0.3333, 0.2223], ["Si", 0.8333, 0.6667, 0.2223], ["Si", 0.8333, 0.1667, 0.2223], ["C", 0.1667, 0.6667, 0.2362], ["C", 0.3333, 0.0, 0.2362], ["C", 0.1667, 0.1667, 0.2362], ["C", 0.3333, 0.5, 0.2362], ["C", 0.5, 0.8333, 0.2362], ["C", 0.5, 0.3333, 0.2362], ["C", 0.6667, 0.6667, 0.2362], ["C", 0.8333, 0.0, 0.2362], ["C", 0.6667, 0.1667, 0.2362], ["C", 0.8333, 0.5, 0.2362], ["C", 0.0, 0.8333, 0.2362], ["C", 0.0, 0.3333, 0.2362], ["H", 0.1667, 0.6667, 0.2598], ["H", 0.3333, 0.0, 0.2598], ["H", 0.1667, 0.1667, 0.2598], ["H", 0.3333, 0.5, 0.2598], ["H", 0.5, 0.8333, 0.2598], ["H", 0.5, 0.3333, 0.2598], ["H", 0.6667, 0.6667, 0.2598], ["H", 0.8333, 0.0, 0.2598], ["H", 0.6667, 0.1667, 0.2598], ["H", 0.8333, 0.5, 0.2598], ["H", 0.0, 0.8333, 0.2598], ["H", 0.0, 0.3333, 0.2598], ["O", 0.653, 0.131, 0.8665], ["Al", 0.5546, 0.0393, 0.7109], ["N", 0.2752, 0.0252, 0.8084], ["N", 0.649, 0.8693, 0.644], ["Al", 0.547, 0.3458, 0.9387], ["O", 0.0741, 0.799, 0.7553], ["Al", 0.6565, 0.6432, 0.9409], ["Al", 0.1384, 0.8916, 0.8333], ["Al", 0.9816, 0.6613, 0.6627], ["N", 0.9805, 0.4915, 0.6439], ["N", 0.4202, 0.7292, 0.7446], ["O", 0.6941, 0.8218, 0.8141], ["N", 0.8289, 0.6559, 0.6414], ["N", 0.4465, 0.8594, 0.691], ["Al", 0.8736, 0.2569, 0.716], ["Si", 0.4892, 0.503, 0.8171], ["Al", 0.2233, 0.3945, 0.717], ["N", 0.1548, 0.3126, 0.8627], ["N", 0.4873, 0.969, 0.9625], ["Al", 0.3304, 0.1551, 0.8923], ["Si", 0.3933, 0.1983, 0.82], ["N", 0.6626, 0.5588, 0.8029], ["N", 0.5228, 0.83, 0.8612], ["O", 0.2554, 0.426, 0.7548], ["Al", 0.3734, 0.4311, 0.669], ["Si", 0.8404, 0.3327, 0.9485], ["Al", 0.034, 0.6521, 0.7795], ["Al", 0.6453, 0.1504, 0.9061], ["Al", 0.3118, 0.6008, 0.7736], ["N", 0.0259, 0.6922, 0.8232], ["N", 0.3194, 0.8315, 0.9145], ["Al", 0.9858, 0.4027, 0.7755], ["Al", 0.2534, 0.8482, 0.6791], ["O", 0.4294, 0.6074, 0.8031], ["Al", 0.8204, 0.5454, 0.8234], ["Al", 0.6289, 0.2499, 0.8455], ["N", 0.8251, 0.6593, 0.9606], ["N", 0.6243, 0.3498, 0.7464], ["N", 0.3035, 0.1021, 0.9615], ["N", 0.4983, 0.1766, 0.6954], ["Si", 0.4632, 0.7159, 0.7092], ["N", 0.7924, 0.3496, 0.6948], ["N", 0.905, 0.7133, 0.698], ["Al", 0.1453, 0.826, 0.9021], ["N", 0.8417, 0.1864, 0.9627], ["N", 0.7934, 0.8633, 0.8729], ["Al", 0.519, 0.786, 0.8227], ["N", 0.9867, 0.6509, 0.9097], ["N", 0.3362, 0.6934, 0.642], ["O", 0.9805, 0.1327, 0.9068], ["Si", 0.1026, 0.2248, 0.6729], ["Si", 0.7084, 0.4997, 0.7694], ["Al", 0.0452, 0.9533, 0.7583], ["Al", 0.0411, 0.6835, 0.7215], ["O", 0.6796, 0.329, 0.9641], ["O", 0.2316, 0.8768, 0.8647], ["Si", 0.9724, 0.6572, 0.9477], ["N", 0.3435, 0.5542, 0.6935], ["Si", 0.498, 0.1668, 0.6566], ["Al", 0.7468, 0.7679, 0.7814], ["N", 0.1404, 0.9945, 0.9075], ["Si", 0.1042, 0.5807, 0.829], ["N", 0.1909, 0.362, 0.6458], ["Al", 0.2159, 0.2752, 0.7791], ["N", 0.488, 0.5423, 0.8556], ["N", 0.6161, 0.4876, 0.6947], ["N", 0.5342, 0.0435, 0.7519], ["N", 0.7446, 0.0585, 0.7045], ["O", 0.0257, 0.5421, 0.7447], ["O", 0.8423, 0.2532, 0.7554], ["Al", 0.5659, 0.4343, 0.8727], ["N", 0.0459, 0.3118, 0.6979], ["Si", 0.5288, 0.8854, 0.7633], ["N", 0.9873, 0.0419, 0.6602], ["N", 0.1264, 0.662, 0.6883], ["O", 0.0598, 0.276, 0.7952], ["N", 0.1435, 0.7851, 0.9597], ["Al", 0.2951, 0.1364, 0.714], ["N", 0.4733, 0.1517, 0.9169], ["N", 0.8264, 0.19, 0.6441], ["N", 0.644, 0.4902, 0.9098], ["O", 0.0169, 0.0326, 0.9603], ["Al", 0.2066, 0.6452, 0.937], ["O", 0.208, 0.1363, 0.7529], ["O", 0.0411, 0.9722, 0.8478], ["Al", 0.5263, 0.8319, 0.9397], ["N", 0.1505, 0.5746, 0.7929], ["Si", 0.1361, 0.2953, 0.9003], ["N", 0.7362, 0.4451, 0.8567], ["Al", 0.6697, 0.2344, 0.7694], ["O", 0.1828, 0.3357, 0.9649], ["Al", 0.3555, 0.8163, 0.8743], ["Al", 0.8154, 0.4893, 0.8963], ["Al", 0.6029, 0.7234, 0.8789], ["Al", 0.2892, 0.5032, 0.8697], ["Si", 0.4853, 0.8499, 0.6541], ["Al", 0.9826, 0.9821, 0.8854], ["Al", 0.7109, 0.997, 0.872], ["O", 0.5057, 0.4963, 0.6402], ["Si", 0.3797, 0.002, 0.9415], ["Al", 0.8128, 0.0298, 0.9404], ["N", 0.6901, 0.8406, 0.9599], ["N", 0.6501, 0.7656, 0.7067], ["Si", 0.6396, 0.3501, 0.7091], ["O", 0.147, 0.8251, 0.6426], ["N", 0.9839, 0.4994, 0.9608], ["O", 0.6971, 0.9036, 0.7592], ["N", 0.9384, 0.9656, 0.7266], ["Al", 0.0084, 0.9194, 0.6931], ["O", 0.24, 0.6331, 0.8534], ["O", 0.5408, 0.6842, 0.9154], ["Al", 0.867, 0.9308, 0.8319], ["O", 0.8599, 0.093, 0.8407], ["Si", 0.1715, 0.1056, 0.9399], ["O", 0.3657, 0.1803, 0.641], ["N", 0.4989, 0.4755, 0.9602], ["N", 0.3679, 0.3312, 0.8052], ["N", 0.4557, 0.8655, 0.7968], ["N", 0.267, 0.263, 0.9171], ["O", 0.9324, 0.9025, 0.7912], ["Al", 0.0145, 0.2661, 0.8349], ["Al", 0.6679, 0.5105, 0.6559], ["N", 0.265, 0.2687, 0.6935], ["O", 0.9803, 0.4143, 0.8359], ["Si", 0.7681, 0.931, 0.7244], ["Si", 0.8267, 0.339, 0.6581], ["N", 0.2192, 0.4843, 0.9102], ["N", 0.3526, 0.6527, 0.9603], ["N", 0.5632, 0.2022, 0.8063], ["N", 0.4409, 0.2354, 0.8575], ["Si", 0.7304, 0.6569, 0.7123], ["Al", 0.4267, 0.0157, 0.7922], ["Al", 0.3295, 0.4714, 0.9436], ["N", 0.6691, 0.9938, 0.913], ["Al", 0.797, 0.027, 0.6643], ["N", 0.8044, 0.3277, 0.9129], ["N", 0.4839, 0.0094, 0.6424], ["N", 0.6585, 0.328, 0.6427], ["Al", 0.181, 0.5453, 0.6677], ["N", 0.8423, 0.4736, 0.7868], ["N", 0.1955, 0.957, 0.6995], ["N", 0.7397, 0.6494, 0.75]]}, "definitions": "The barrier for holes is the channel's valence edge less the insulator's, and that for electrons is the insulator's conduction edge less the channel's. By our own rule, the glass's valence edge passes over one filled level for every 20 anions, which in oxides usually puts it 0.2 to 0.7 eV under the highest, and with nitrogen can put it further. Its conduction edge passes over up to as many empty levels that are spread over fewer than ten atoms.", "run_times": ["r²SCAN and HSE06 on the channel's crystal (8 atoms): 8 s on 16 vCPUs (Intel Xeon).", "melt, quench and vibrations of the glass with PET-MAD, 6 runs (133 atoms): 2,437 to 2,670 s each on 4 vCPUs (AMD EPYC).", "r²SCAN relaxation of the glass in the DFT code, 6 runs (133 atoms): 77 to 305 s each on 16 vCPUs (AMD EPYC, Intel Xeon).", "levels of the glass in the DFT code, once with HSE06 and twice with dielectric-dependent PBE0, 6 runs (133 atoms): 147 to 272 s each on 16 vCPUs (AMD EPYC, Intel Xeon).", "melt and quench of the insulator on the channel with PET-MAD, 10 runs (310 atoms): 825 to 1,618 s each on 16 vCPUs (AMD EPYC, Intel Xeon).", "r²SCAN relaxation of the stack in the DFT code, 10 runs (406 atoms): 157 to 269 s each on 16 vCPUs (AMD EPYC, Intel Xeon)."]}